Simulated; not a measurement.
{"formula": "La2CrTaN5", "space_group": "P2_1", "property": "orbital make-up of the electronic states", "method": {"name": "r²SCAN, with Löwdin's projections of the states", "program": "our DFT code", "known_error": "In our tests on 61 crystals, our DFT code and VASP agreed within 0.05 eV on a centre and 1 point on a share nine times in ten, but another choice of orbitals often changes a share by 10 to 60% of itself, and typically moves a centre by 0.1 eV, or by 0.3 for an early metal's d and 0.7 for a metal's p."}, "notes": ["Our DFT code projects the states on free atoms' orbitals, made orthogonal by Löwdin's method, and our own script averages over energy, so counts and shares are approximate.", "A shell's centre is the mean energy of the middle 80% of its filled states, over all its element's atoms, and its marks are the means around their 10% and 90% points. Its count includes its share of the bonds, so a formally empty shell has one too.", "What a shell has below the lowest energy that is counted, as in the 2s bands of N, O and F, is left out, so its count can be short.", "Energies are from the valence-band top, and states are counted down to −12 eV. A shell may have gaps between its marks, so its centre is a mean and needn't be a level. Weight in a distant band can pull a mark far out, and the centre too.", "The shares of the highest filled and the lowest empty state are means over any states that are degenerate with them. Those within 0.3 eV can differ, since a flatter band nearby can outweigh that state.", "The rest of the states lies in shells that aren't named, such as most elements' outer s, or in no orbital, as between the atoms. Most metals' empty p shells aren't projected on, so their neighbours' counts and shares take in part of that weight.", "The d shell of La is wide enough to take in part of the neighbours' states, so its weight in the filled states can be too high.", "The f shell of La is empty in the free atom, so its count is mixed in from other states, and its weight in the filled states depends much on the projection.", "r²SCAN puts the empty f levels of La too low, so their share of the lowest empty states can be too high.", "These states are calculated without spin–orbit coupling, which would split Ta 5d.", "The remaining notes are on the crystal's structure and ground state.", "r²SCAN can choose the wrong magnetic order, or give one to a crystal that really has none."], "caution": "The crystal's structure or ground state is in some doubt; see the notes after the results.", "structure": {"cell": {"a": 3.346, "b": 10.449, "c": 7.27, "beta": 103.06}, "sites": [["La", "2a", 0.1119, 0, 0.2292], ["La", "2a", 0.1168, 0.6331, 0.268], ["Cr", "2a", 0.4426, 0.7608, 0.9051], ["Ta", "2a", 0.2585, 0.3357, 0.4133], ["N", "2a", 0.0532, 0.3385, 0.0907], ["N", "2a", 0.3101, 0.9685, 0.5836], ["N", "2a", 0.3324, 0.7024, 0.6422], ["N", "2a", 0.3598, 0.3184, 0.6844], ["N", "2a", 0.4894, 0.6068, 0.0022]], "relaxed_in": "r²SCAN", "starting_structure": "a calculated one from the Alexandria database"}, "values": {"filled_shells": {"La 5d": {"electrons_per_atom": 1.3, "centre_eV": -3.34, "lower_mark_eV": -5.0, "upper_mark_eV": -1.4}, "La 4f": {"electrons_per_atom": 0.2, "centre_eV": -2.45, "lower_mark_eV": -4.2, "upper_mark_eV": -1.0}, "Cr 3d": {"electrons_per_atom": 4.3, "centre_eV": -3.07, "lower_mark_eV": -5.1, "upper_mark_eV": -0.2}, "Ta 5d": {"electrons_per_atom": 2.7, "centre_eV": -4.04, "lower_mark_eV": -5.3, "upper_mark_eV": -2.2}, "N 2p": {"electrons_per_atom": 4.0, "centre_eV": -3.26, "lower_mark_eV": -5.0, "upper_mark_eV": -1.6}}, "shares_within_0.3_eV_of_the_valence_band_top_percent": {"Cr 3d": 52, "N 2p": 31, "La 5d": 8, "Ta 5d": 4, "La 4f": 2, "the rest": 4}, "shares_within_0.3_eV_of_the_conduction_band_bottom_percent": {"La 5d": 38, "N 2p": 22, "Ta 5d": 15, "Cr 3d": 14, "La 4f": 5, "the rest": 5}, "shares_of_the_highest_filled_state_percent": {"Cr 3d": 48, "N 2p": 38, "La 5d": 5, "Ta 5d": 2, "La 4f": 2, "the rest": 4}, "shares_of_the_lowest_empty_state_percent": {"La 5d": 36, "N 2p": 26, "Cr 3d": 19, "Ta 5d": 10, "La 4f": 3, "the rest": 5}}, "ground_state": {"method": "r²SCAN", "program": "our DFT code", "energy_above_hull_meV_per_atom": 96, "magnetic_order": "antiferromagnetic"}, "notes_on_the_results": {"notes": ["The remaining notes are on the crystal's structure and ground state.", "The crystal's relaxation began in space group Cmc2_1 with 18 atoms in the primitive cell, and didn't keep that symmetry.", "Against the structure on which the magnetic orders were first compared, the lowest one's relaxation strains the crystal by up to 1.5% and shifts atoms by up to 0.17 Å.", "Calculated moments can open a gap as narrow as this crystal's in one that is really a metal, as r²SCAN's do in TaSe₂, though a real gap may also be wider."]}, "run_times": {"this_property": ["Our DFT code, r²SCAN single point with density of states (36 atoms, 60 k-points, 432-point k-mesh for the density of states, spin-polarised): 7.8 min on 16 vCPUs (AMD EPYC)."]}}